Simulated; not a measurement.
{"formula": "Hg3UTe2Br6", "space_group": "C2/m", "property": "orbital make-up of the electronic states", "method": {"name": "r²SCAN+U (U = 1 eV on uranium), with Löwdin's projections of the states", "program": "dft", "known_error": "We haven't tested it with a U on an f shell, and without a U another choice of orbitals often changes a share by 10 to 60% of itself, and typically moves a centre by 0.1 eV, or by 0.3 for an early metal's d and 0.7 for a metal's p."}, "notes": ["The DFT code projects the states on free atoms' orbitals, made orthogonal by Löwdin's method, and our own script averages over energy, so counts and shares are approximate.", "A shell's centre is the mean energy of the middle 80% of its filled states, over all its element's atoms, and its marks are the means around their 10% and 90% points. Its count includes its share of the bonds, so a formally empty shell has one too.", "Energies are from the valence-band top, and states are counted down to −12 eV, or −17 for Hg 5d, U 6d, Te 5s, Te 5p and Br 4p. A shell may have gaps between its marks, so its centre is a mean and needn't be a level. Weight in a distant band can pull a mark far out, and the centre too.", "The U lowers the filled states of the shell that it acts on and raises the empty ones, so these figures depend on its size.", "In reality the 5f states of U are much changed by spin–orbit coupling and by correlation, which are left out, so their figures are only a rough guide.", "The shares of the highest filled and the lowest empty state are means over any states that are degenerate with them. Those within 0.3 eV can differ, since a flatter band nearby can outweigh that state.", "The rest of the states lies in shells that aren't named, such as most elements' outer s, or in no orbital, as between the atoms. Most metals' empty p shells aren't projected on, so their neighbours' counts and shares take in part of that weight.", "The d shell of U is wide enough to take in part of the neighbours' states, so its weight in the filled states can be too high.", "These states are calculated without spin–orbit coupling, which would split Br 4p, Hg 5d and Te 5p.", "The remaining notes are on the crystal's structure and ground state.", "The ground state's moments on uranium are the spins alone, without the orbital moments that spin–orbit coupling brings. The real moments on uranium, and their order, may be quite different, or they may vanish.", "In our tests on UO₂, CeO₂ and CeF₃, the gap in r²SCAN+U was about 1 to 3 eV too narrow (against the measured gaps in Chen and Kaltsoyannis, J. Phys. Chem. C 126, 11426, 2022; Lukens et al., Chemical Science, 2023; and Itoh et al., Journal of Luminescence, 2009).", "With spin–orbit coupling a gap in r²SCAN+U is usually too narrow, so it needn't be nearer the real one than the gap without.", "r²SCAN+U can choose the wrong magnetic order, or give one to a crystal that really has none."], "caution": "The crystal's structure or ground state is in some doubt; see the notes after the results.", "structure": {"cell": {"a": 16.521, "b": 8.022, "c": 7.162, "beta": 115.43}, "sites": [["Hg", "2a", 0, 0, 0], ["Hg", "4e", 0.25, 0.25, 0], ["U", "2d", 0, 0.5, 0.5], ["Te", "4i", 0.1827, 0, 0.15], ["Br", "4i", 0.4061, 0, 0.0623], ["Br", "8j", 0.1119, 0.2502, 0.4804]], "relaxed_in": "r²SCAN+U (U = 1 eV on uranium)", "starting_structure": "a calculated one from the Alexandria database"}, "values": {"filled_shells": {"Hg 5d": {"electrons_per_atom": 9.9, "centre_eV": -6.28, "lower_mark_eV": -6.9, "upper_mark_eV": -5.9}, "U 6d": {"electrons_per_atom": 2.3, "centre_eV": null, "lower_mark_eV": null, "upper_mark_eV": -1.6}, "U 5f": {"electrons_per_atom": 2.8, "centre_eV": -0.79, "lower_mark_eV": -1.9, "upper_mark_eV": -0.1}, "Te 5s": {"electrons_per_atom": 1.9, "centre_eV": -10.88, "lower_mark_eV": -11.5, "upper_mark_eV": -6.3}, "Te 5p": {"electrons_per_atom": 4.4, "centre_eV": -2.06, "lower_mark_eV": null, "upper_mark_eV": -0.6}, "Br 4p": {"electrons_per_atom": 5.4, "centre_eV": -1.93, "lower_mark_eV": -3.2, "upper_mark_eV": -0.9}}, "shares_within_0.3_eV_of_the_valence_band_top_percent": {"U 5f": 64, "Br 4p": 29, "Te 5p": 5, "Hg 5d": 1, "the rest": 1}, "shares_within_0.3_eV_of_the_conduction_band_bottom_percent": {"U 5f": 76, "Te 5p": 9, "Br 4p": 5, "Te 5s": 1, "Hg 5d": 1, "the rest": 9}, "shares_of_the_highest_filled_state_percent": {"Br 4p": 44, "U 5f": 42, "Te 5p": 10, "Hg 5d": 2, "the rest": 2}, "shares_of_the_lowest_empty_state_percent": {"U 5f": 71, "Te 5p": 12, "Br 4p": 3, "Te 5s": 2, "Hg 5d": 1, "the rest": 12}, "other_spins_edge_below_the_valence_band_top_eV": 0.4, "other_spins_edge_above_the_conduction_band_bottom_eV": 0.1, "top_and_bottom_have_opposite_spins": false}, "ground_state": {"method": "r²SCAN+U", "program": "dft", "energy_above_hull_meV_per_atom": 32, "magnetic_order": "ferromagnetic", "kind_of_order_is_decided_in_this_method": false}, "notes_on_the_results": {"notes": ["Part of U 6d lies far down, among the s bands, which pull its lower mark down to −14.2 eV, and can pull its centre too, which comes out at −4.31 eV, so neither is given as a value.", "Part of Te 5p lies far down, among the s bands, which pull its lower mark down to −5.5 eV, so that isn't given as a value.", "The remaining notes are on the crystal's structure and ground state.", "The magnetic order is undecided, since the lowest states are too close to rank with confidence. The spins lie 7.2 Å or more apart and hardly couple, so they would be paramagnetic at all but the lowest temperatures.", "The gap depends on the order: in r²SCAN+U and on the same k-points, another state, with opposed spins and no net moment, has a gap that is 0.09 eV wider.", "The electrons with a U may settle in several states, and this is the lowest that a search found in this cell."]}, "run_times": {"this_property": ["r²SCAN+U single point with density of states (12 atoms, 4×4×4 k-mesh, 576-point k-mesh for the density of states, spin-polarised): 3.5 min on 16 vCPUs (Intel Xeon)."]}}